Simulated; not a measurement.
{"formula": "Na2LiRhH4", "space_group": "Cmcm", "property": "electric field gradients and quadrupole couplings", "method": {"name": "r²SCAN", "program": "dft", "known_error": "In our tests on 74 crystals, 83 quadrupole couplings of various elements lay typically 10% from the measured ones, and within 25% four times in five, though small ones can be far off."}, "notes": ["The gradients are for atoms at rest. Vzz is the tensor's principal value of largest size. A coupling is the size of eQVzz/h, for the isotope's tabulated quadrupole moment Q (Stone, IAEA, INDC(NDS)-0833, 2021). A site's number counts its element's sites in the structure's order.", "Our tests had no ²H."], "caution": "Some of these results are doubtful; see the notes after them.", "values": {"sites": {"Na": {"Vzz_1e21_V_per_m2": 0.97, "asymmetry": 0.27, "Vzz_axis": "towards a neighbouring H", "isotope": "23Na", "quadrupole_coupling_size_MHz": 2.45, "highest_NQR_line_MHz": 1.24}, "Li": {"Vzz_1e21_V_per_m2": 0.175, "asymmetry": 0.82, "isotope": "7Li", "quadrupole_coupling_size_MHz": 0.169, "highest_NQR_line_MHz": 0.094}, "Rh": {"Vzz_1e21_V_per_m2": 19.6, "asymmetry": 0.02}, "H1": {"Vzz_1e21_V_per_m2": 1.2, "asymmetry": 0.1, "isotope": "2H", "quadrupole_coupling_size_MHz": 0.083, "highest_NQR_line_MHz": 0.064}, "H2": {"Vzz_1e21_V_per_m2": 0.85, "asymmetry": 0.2, "isotope": "2H", "quadrupole_coupling_size_MHz": 0.059, "highest_NQR_line_MHz": 0.047}}}, "structure": {"cell": {"a": 4.273, "b": 9.109, "c": 9.888}, "sites": [["Na", "8f", 0, 0.1642, 0.0773], ["Li", "4c", 0, 0.4816, 0.25], ["Rh", "4c", 0, 0.7945, 0.25], ["H", "8f", 0, 0.0738, 0.6356], ["H", "8f", 0, 0.3363, 0.6301]], "relaxed_in": "r²SCAN", "starting_structure": "a calculated one, made by putting other elements into a structure from the Materials Project or the Crystallography Open Database and relaxing it with the learned potential PET-OMat"}, "ground_state": {"method": "r²SCAN", "program": "dft", "energy_above_hull_meV_per_atom": 25, "magnetic_order": "none"}, "notes_on_the_results": {"notes": ["Where the asymmetry is near 1, Vzz's sign and axis say little.", "The remaining notes are on the crystal's structure and ground state.", "At its size, the gap in r²SCAN is typically 20 to 40% too narrow, by our tests, and can be under half the real one."]}, "run_times": {"this_property": ["r²SCAN single point with electric field gradients (16 atoms, 192 k-points): 13 s on 4 vCPUs (Intel Xeon)."]}}